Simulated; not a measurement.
{"formula": "Zr2CuAs", "space_group": "Amm2", "property": "plasma frequency and Fermi velocity", "method": {"name": "r²SCAN", "program": "The DFT code and BoltzTraP2 26.3.1", "known_error": "In our tests on 28 metals, its plasma frequencies missed the measured ones by 13% in the median and were mostly too high, most of all in the magnets Fe and FeSn, at 1.7 and 2.6 times the measured."}, "notes": ["BoltzTraP2 interpolated the bands from 475 irreducible k-points. The sums over the Fermi surface are at 300 K, without spin–orbit coupling. The plasma frequency is Drude's, unscreened. All electrons are taken to have one mean free path λ, which isn't calculated. Correlations that make electrons heavier are left out."], "structure": {"cell": {"a": 3.761, "b": 3.765, "c": 10.192}, "sites": [["Zr", "2a", 0, 0, 0], ["Zr", "2b", 0.5, 0, 0.299], ["Cu", "2a", 0, 0, 0.7287], ["As", "2b", 0.5, 0, 0.5764]], "relaxed_in": "r²SCAN", "starting_structure": "a calculated one from the Alexandria database"}, "values": {"plasma_frequency_eV": 3.82, "rms_fermi_velocity_1e5_m_per_s": 4.29, "resistivity_times_mean_free_path_1e-16_ohm_m2": 14.5, "lowest_plasma_frequency_eV": 3.13, "highest_plasma_frequency_eV": 4.75, "resistivity_times_mean_free_path_along_best_axis_1e-16_ohm_m2": 9.07, "resistivity_times_mean_free_path_along_worst_axis_1e-16_ohm_m2": 22.8}, "ground_state": {"method": "r²SCAN", "program": "dft", "energy_above_hull_meV_per_atom": 23, "magnetic_order": "none"}, "notes_on_the_results": {"notes": ["The plasma frequency is 4.75 eV along a, 3.39 along b and 3.13 along c, with a root mean square of 3.82. On their own k-mesh, these sums have 0.55 states per eV and atom at the Fermi level.", "The resistivity times λ is 9.07 × 10⁻¹⁶ Ω m² along a, 19.1 along b and 22.8 along c, with a harmonic mean of 14.5."]}, "run_times": {"this_property": ["r²SCAN single point with band energies, 3 runs (4 atoms, 648 k-points): from 17 s (bands at 170 k-points) to 25 s (bands at 320 k-points) on 4 vCPUs (Intel Xeon), summing to 66 s.", "BoltzTraP2, band interpolation and Boltzmann transport, 2 runs (4 atoms, 3 bands): 3 s (170 irreducible k-points) and 4 s (475 irreducible k-points) on 4 vCPUs (AMD EPYC).", "Together these used 4.9 vCPU-minutes."]}}